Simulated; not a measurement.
{"formula": "K2PbSc2O6", "space_group": "C2/m", "property": "Bader charges", "method": {"name": "r²SCAN, with Bader's analysis of the density", "program": "our DFT code", "known_error": "In our tests on over 100 crystals, our DFT code's and VASP's mean charges of an element differed by 0.01 e in the median, and by about 0.3 e at most, in perchlorates, where our DFT code's match a calculation with all the electrons."}, "notes": ["A Bader charge is not an oxidation state: in a salt it's usually smaller, and in an alloy it also counts how the atoms share the space.", "Our own script averages the atoms' charges, and gives any maximum of the density on a bond between two like atoms of a non-metal or metalloid to those atoms.", "The values leave out spin–orbit coupling.", "The remaining notes are on the crystal's structure and ground state.", "The gap in r²SCAN is typically 20 to 30% too narrow, by our tests."], "values": {"mean_charges_e": {"K": 0.85, "Pb": 2.03, "Sc": 2.09, "O": -1.32}, "mean_basin_volumes_Å3": {"K": 19.1, "Pb": 14.4, "Sc": 8.6, "O": 16.0}}, "structure": {"cell": {"a": 5.591, "b": 9.716, "c": 6.55, "beta": 106.59}, "sites": [["K", "4g", 0, 0.1676, 0], ["Pb", "2c", 0, 0, 0.5], ["Sc", "4h", 0, 0.3338, 0.5], ["O", "4i", 0.2781, 0, 0.3265], ["O", "8j", 0.2267, 0.1734, 0.674]], "relaxed_in": "r²SCAN", "starting_structure": "a calculated one from the Alexandria database"}, "ground_state": {"method": "r²SCAN", "program": "our DFT code", "energy_above_hull_meV_per_atom": 34, "magnetic_order": "none"}, "notes_on_the_results": {"notes": ["The basins leave out 3% of the cell, where the density is under 0.001 electrons per bohr³."]}, "run_times": {"this_property": ["Our DFT code, r²SCAN single point with Bader charges (11 atoms, 245 k-points): 33 s on 4 vCPUs (Intel Xeon)."]}}